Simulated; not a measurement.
{"formula": "CrFe3Ni12", "space_group": "P4/mmm", "property": "magnetocrystalline anisotropy and orbital moments", "method": {"name": "r²SCAN with spin–orbit coupling, in the projected form, by second variation, summed by tetrahedra", "program": "dft", "known_error": "On 20 ferromagnetic metals in our tests, given their measured structures and orders, it had the measured easy direction for 16 and the anisotropy constant within a factor of two for 10, but another order can reverse its sign. r²SCAN has no unique form for spins that can tilt. On 60 random magnets with small cells, in the DFT code but with smearing, older PAW data and coarser k-meshes, the spin–orbit part in its multicollinear form, which we trust less, differed from the projected form's by a median of 21%, and had the other sign for 6. In the projected form, second variation came within 10% of self-consistent runs for 56 of the 58 of those that had both."}, "notes": ["The anisotropy field is 2K/M, the magnetic hardness is √(K/μ₀M²), and the bound on the energy product is for a coercivity as large as that field.", "The anisotropy is for 0 K, and includes the dipolar energy. We haven't tested the orbital moments against measurements.", "An element's sites are numbered as they come in the structure.", "The remaining notes are on the crystal's structure and ground state.", "r²SCAN puts the magnetic metals Cr, Fe and Co too low in energy beside many of their compounds, so one that has been made can seem unstable, most of all where that element is among its competing phases.", "r²SCAN can give a metal moments that are too large, or that the real one lacks, and can choose the wrong order."], "structure": {"cell": {"a": 3.524, "c": 14.078}, "sites": [["Cr", "1a", 0, 0, 0], ["Fe", "1b", 0, 0, 0.5], ["Fe", "2g", 0, 0, 0.2505], ["Ni", "1c", 0.5, 0.5, 0], ["Ni", "1d", 0.5, 0.5, 0.5], ["Ni", "2h", 0.5, 0.5, 0.252], ["Ni", "4i", 0, 0.5, 0.1283], ["Ni", "4i", 0, 0.5, 0.3758]], "relaxed_in": "r²SCAN", "starting_structure": "a calculated one from the Alexandria database"}, "values": {"anisotropy_constant_MJ_per_m3": 0.098, "anisotropy_energy_meV_per_magnetic_atom": 0.0067, "easy_axis": "c", "direction_is_clear_of_the_k_point_error": true, "anisotropy_field_T": 0.18, "magnetic_hardness_parameter": 0.26, "bound_on_the_energy_product_kJ_per_m3": 170, "spin_magnetisation_T": 1.37, "orbital_moments_μB": {"spins along c": {"Cr": -0.004, "Fe1": 0.051, "Fe2": 0.051, "Ni1": 0.021, "Ni2": 0.043, "Ni3": 0.043, "Ni4": 0.037, "Ni5": 0.044}, "spins along a": {"Cr": -0.006, "Fe1": 0.052, "Fe2": 0.05, "Ni1": 0.03, "Ni2": 0.042, "Ni3": 0.042, "Ni4": 0.037, "Ni5": 0.044}}}, "ground_state": {"method": "r²SCAN", "program": "dft", "energy_above_hull_meV_per_atom": 7, "magnetic_order": "ferromagnetic"}, "notes_on_the_results": {"notes": ["Spin–orbit coupling is added to the collinear state by second variation. In r²SCAN the spin moments within atomic spheres are Cr 2.72, Fe1 3.20, Fe2 3.19, Ni1 0.65, Ni2 0.77, Ni3 0.79, Ni4 0.74, Ni5 0.81 μB. The magnetic atoms are taken to be those of Cr, Fe1, Fe2, Ni1, Ni2, Ni3, Ni4 and Ni5.", "The easy axis is c. Spins at right angles to it, along a, cost 0.0067 meV per magnetic atom more, so K = 0.098 MJ/m³, to within about 0.025 from the k-points and how they are summed.", "In meV per magnetic atom, the energy along a less that along c is made of +0.0099 from spin–orbit coupling in second variation with smearing, −0.0034 from removing the smearing and +0.0001 from the dipolar fields between the atoms (without a sample's shape). Half the change in each element's spin–orbit energy is Cr −0.0028, Fe +0.0016, Ni +0.0116. That splits what two elements cause together equally between them, and would add up to the first part if second order were exact.", "Orbital moments are means over a site's atoms, projected on orthogonalised (Löwdin) atomic orbitals, in second variation, and positive where parallel to the atom's spin.", "The dipolar part is summed over the spin density of the run without spin–orbit coupling. It leaves out each atom's field on itself, taking an atom to be all the points that lie nearest to it. With touching spheres as the atoms, it would be +0.0002 meV per magnetic atom, in place of +0.0001.", "In its projected form, r²SCAN sees the spin density only along the direction that is being tested, so a tilt of the spins away from that direction has no exchange field.", "The finest k-mesh has 2,904 points. The directions' energies are summed on it by tetrahedra, which have no smearing but converge more slowly with the k-mesh. The density, the spin and orbital moments and the elements' shares have a Gaussian smearing of 0.1 eV. The PAW data and the cutoff, of 561 eV, are the defaults of the DFT code."]}, "run_times": {"this_property": ["r²SCAN single point (16 atoms, 363 k-points, spin-polarised): 87 s on 8 vCPUs (Intel Xeon).", "NumPy and SciPy, dipolar sum over the spin density: 14 s on 8 vCPUs (Intel Xeon).", "r²SCAN single point with force-theorem magnetic anisotropy, continued from the converged state (16 atoms, 363 k-points, 2,904-point k-mesh for the non-self-consistent bands, spin-polarised): 16 min on 8 vCPUs (Intel Xeon).", "Together these used 2.4 vCPU-hours."]}}